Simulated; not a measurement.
{"formula": "AgInP2O7", "space_group": "P2_1/c", "property": "Bader charges", "method": {"name": "r²SCAN, with Bader's analysis of the density", "program": "our DFT code", "known_error": "In our tests on over 100 crystals, our DFT code's and VASP's mean charges of an element differed by 0.01 e in the median, and by about 0.3 e at most, in perchlorates, where our DFT code's match a calculation with all the electrons."}, "notes": ["Sites are numbered by element in the order of the structure's list, and are given only where an element's atoms differ by 0.05 e or more.", "A Bader charge is not an oxidation state: in a salt it's usually smaller, and in an alloy it also counts how the atoms share the space.", "Our own script averages the atoms' charges, and gives any maximum of the density on a bond between two like atoms of a non-metal or metalloid to those atoms.", "The remaining notes are on the crystal's structure and ground state.", "r²SCAN puts Cu's and Ag's filled d levels too high, so such a compound's gap is typically 0.8 to 1.5 eV too narrow, and can close."], "structure": {"cell": {"a": 7.504, "b": 8.302, "c": 9.859, "beta": 111.93}, "sites": [["Ag", "4e", 0.2021, 0.0293, 0.1895], ["In", "4e", 0.2453, 0.0041, 0.7461], ["P", "4e", 0.1769, 0.7114, 0.9484], ["P", "4e", 0.4216, 0.2476, 0.0376], ["O", "4e", 0.0439, 0.5889, 0.8465], ["O", "4e", 0.1347, 0.6145, 0.3939], ["O", "4e", 0.1941, 0.7032, 0.1065], ["O", "4e", 0.3251, 0.2156, 0.8751], ["O", "4e", 0.309, 0.1334, 0.5877], ["O", "4e", 0.3785, 0.6627, 0.9368], ["O", "4e", 0.471, 0.0936, 0.1305]], "relaxed_in": "r²SCAN", "starting_structure": "a measured one from the Crystallography Open Database"}, "values": {"mean_charges_e": {"Ag": 0.76, "In": 2.15, "P": 3.88, "O": -1.53}, "charges_of_unlike_sites_e": {"O1": -1.51, "O2": -1.5, "O3": -1.51, "O4": -1.51, "O5": -1.53, "O6": -1.61, "O7": -1.5}, "mean_basin_volumes_Å3": {"Ag": 20.6, "In": 11.2, "P": 2.8, "O": 15.0}}, "ground_state": {"method": "r²SCAN", "program": "our DFT code", "energy_above_hull_meV_per_atom": 0, "magnetic_order": "none"}, "run_times": {"this_property": ["Our DFT code, r²SCAN single point with Bader charges (44 atoms, 72 k-points): 34 s on 16 vCPUs (AMD EPYC)."]}}